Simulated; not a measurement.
{"formula": "V4O3F9", "space_group": "P1", "property": "relaxed structure and formation energy", "method": {"name": "r²SCAN+U (U = 1 eV on V)", "program": "dft", "known_error": "On oxides and halides with a U in our tests, it missed measured formation enthalpies by 0.03 eV per atom and volumes by 1% on average. Its competing phases and elements may have used any of our builds. Put on one zero, their energies agreed within 0.13 meV per atom in nine of ten, but about one magnetic run in fifty ended in another state."}, "notes": ["A learned potential took the relaxation's first steps, and DFT finished it. No distortion of lower symmetry was looked for, except any that an order of spins or orbitals brings, so the crystal may be unstable against one.", "The hull is built from a list of measured and predicted phases of these elements, in the same method. Most of those were relaxed by a learned potential and then loosely by DFT, which in a few left the potential's cell as it was.", "The energies of the metals with a U, and of O₂, F₂ and Cl₂, each have a shift that is fitted to measured formation enthalpies.", "In our tests on fluorides of Cr and Co, the method favoured the metal's higher valence by about 0.2 eV per metal atom, which bears on the energy above the hull.", "A label such as V1 counts that element's sites, in the structure's order.", "The formation energy is relative to V's fitted energy, O₂'s fitted energy and F₂'s fitted energy.", "In our tests on five chlorides and bromides, the gap in r²SCAN with a U was up to 1.5 eV too narrow. We have tested no fluoride, whose gap may be several eV too narrow.", "r²SCAN+U can choose the wrong magnetic order, or give one to a crystal that really has none."], "caution": "Some of these results are doubtful; see the notes after them.", "structure": {"cell": {"a": 5.115, "b": 5.317, "c": 7.39, "alpha": 87.13, "beta": 90.01, "gamma": 89.45}, "sites": [["V", "1a", 0, 0, 0], ["V", "1a", 0.0434, 0.0323, 0.5079], ["V", "1a", 0.4818, 0.5268, 0.9934], ["V", "1a", 0.533, 0.5427, 0.4918], ["O", "1a", 0.287, 0.2095, 0.5479], ["O", "1a", 0.2993, 0.7811, 0.9588], ["O", "1a", 0.7085, 0.7889, 0.4554], ["F", "1a", 0.1018, 0.9979, 0.2517], ["F", "1a", 0.2, 0.2961, 0.9459], ["F", "1a", 0.2072, 0.7058, 0.5546], ["F", "1a", 0.3984, 0.4959, 0.2513], ["F", "1a", 0.6082, 0.4916, 0.7488], ["F", "1a", 0.6941, 0.2132, 0.0474], ["F", "1a", 0.7908, 0.2904, 0.4422], ["F", "1a", 0.7999, 0.6994, 0.0511], ["F", "1a", 0.8938, 0.0005, 0.7493]], "relaxed_in": "r²SCAN+U (U = 1 eV on V)", "before_relaxation": {"source": "a calculated one from the Alexandria database", "space_group": "P1", "cell": {"a": 5.263, "b": 5.43, "c": 7.595, "alpha": 88.26, "beta": 89.97, "gamma": 89.72}, "sites": [["V", "1a", 0, 0, 0], ["V", "1a", 0.0364, 0.0301, 0.5059], ["V", "1a", 0.4822, 0.5256, 0.9943], ["V", "1a", 0.5318, 0.5341, 0.4941], ["O", "1a", 0.2683, 0.2302, 0.5381], ["O", "1a", 0.2951, 0.7757, 0.9613], ["O", "1a", 0.7308, 0.7682, 0.4641], ["F", "1a", 0.0924, 0.9964, 0.2517], ["F", "1a", 0.2101, 0.2902, 0.9514], ["F", "1a", 0.2267, 0.7237, 0.5539], ["F", "1a", 0.4101, 0.5018, 0.2502], ["F", "1a", 0.5962, 0.4854, 0.7494], ["F", "1a", 0.7028, 0.2216, 0.0421], ["F", "1a", 0.768, 0.2666, 0.4438], ["F", "1a", 0.7938, 0.7036, 0.046], ["F", "1a", 0.9053, 0.0002, 0.749]]}}, "values": {"formation_energy_eV_per_atom": -2.942, "energy_above_hull_meV_per_atom": 18, "band_gap_eV": 1.43, "gap_is_direct": false, "least_direct_gap_eV": 1.53, "density_g_per_cm3": 3.5, "volume_Å3_per_atom": 12.54, "magnetic_order": "ferrimagnetic", "kind_of_order_is_decided_in_this_method": false, "net_moment_μB_per_formula_unit": 3.0, "dimensions_of_bonding": 3, "is_polar": true, "nearest_neighbours_Å": {"V–O": 1.61, "V–F": 1.91}, "neighbours": {"V1": "5 F (1 at 1.91, 3 at 1.93 and 1 at 1.97 Å) and 1 O at 1.95 Å [VF₅O octahedron]", "V2 and V4": "2 O (1 at 1.61 and 1 at 2.20 to 2.21 Å) and 4 F at 1.92 to 1.94 Å [VO₂F₄ octahedron, uneven bonds, angles 80 to 101°]", "V3": "1 O at 1.65 Å and 5 F at 1.93 to 2.00 Å [VOF₅ octahedron, uneven bonds, angles 84 to 99°]", "O1 and O3": "2 V (1 at 1.61 and 1 at 2.20 to 2.21 Å) (153 to 154° apart)", "O2": "2 V at 1.65 and 1.95 Å (155° apart)", "F1, F2, F3, F4, F5, F6, F7, F8 and F9": "2 V at 1.91 to 2.00 Å (137 to 155° apart)"}, "shortest_distances_of_other_pairs_Å": {"V–V": 3.51}, "lowest_mixture_of_other_formulas": [{"formula": "VOF2", "space_group": "Cc", "share_of_atoms": 0.5, "formation_energy_eV_per_atom": -2.88, "structure_is_from": "our own calculations"}, {"formula": "V2OF5", "space_group": "C2", "share_of_atoms": 0.5, "formation_energy_eV_per_atom": -3.04, "structure_is_from": "the Materials Project"}], "energy_above_that_mixture_meV_per_atom": 18}, "notes_on_the_results": {"notes": ["Through their 1 O and 5 F, V1 and V3 each share corners with 6 V (V–O/F–V 140 to 155°). Through their 2 O and 4 F, V2 and V4 each share corners with 6 V (V–F/O–V 137 to 155°).", "Another structure of this formula, one from the Materials Project in space group P1 too but with its atoms arranged differently, lies 17 meV per atom below the crystal. That structure has a formation energy of −2.960 eV per atom and 12.6 Å³ per atom, and is listed with 16 atoms in its primitive cell. On its own mesh of k-points, that structure's gap is 1.4 eV in r²SCAN+U (a full calculation may find another magnetic order, and a gap that differs by about 1 eV).", "The magnetic order is undecided, since the lowest states are too close to rank with confidence.", "Occupations of the d shells' natural orbitals, out of 1 for each spin, with U = 1 eV on V: V1, majority 0.95 × 2, 0.21, 0.20, 0.13 and minority 0.19, 0.18, 0.09, 0.08, 0.07; V2, majority 0.98, 0.35, 0.29, 0.28, 0.19 and minority 0.31, 0.22 × 2, 0.18, 0.08; V3, majority 0.98, 0.37, 0.34, 0.30, 0.19 and minority 0.28, 0.18 × 3, 0.07; V4, majority 0.98, 0.36, 0.29, 0.28, 0.19 and minority 0.31, 0.22, 0.21, 0.18, 0.08.", "The electrons with a U may settle in several states, and this is the lowest that a search found in this cell.", "The band gap is indirect, from a point near k = (0.37, −0.42, 0.42) to Γ. Both edges of the gap belong to the majority spin. The least direct gap within one spin lies at a point near k = (0.23, 0.46, 0.05). Here k is in the reciprocal axes of the conventional cell."]}, "run_times": {"relaxation_and_ground_state": ["The learned potential PET-OMat, first guess at the structure, which DFT may not use (16 atoms): 10 s on 4 vCPUs (AMD EPYC).", "r²SCAN+U single point, 47 runs (spin-polarised): from 13 s (16 atoms, 60 k-points, light settings) to 79 s (32 atoms, 96 k-points) on 16 vCPUs, summing to 23 min.", "r²SCAN+U single point, 3 runs (16 atoms, light settings): from 18 s (24 k-points, spin-polarised) to 32 s (60 k-points) on 4 vCPUs (Intel Xeon), summing to 74 s.", "r²SCAN+U search for the lowest filling of the orbitals, 2 runs (16 atoms, spin-polarised, light settings): 47 s (18 k-points) and 6.3 min (12 k-points) on 4 vCPUs (Intel Xeon).", "r²SCAN+U relaxation, 3 runs (16 atoms, spin-polarised): from 49 s (48 k-points, 8 steps) to 68 s (60 k-points, 7 steps) on 16 vCPUs (Intel Xeon), summing to 3.0 min.", "r²SCAN+U single point with band energies, 3 runs (16 atoms, 192 k-points, spin-polarised): from 33 s (bands at 15 k-points) to 60 s (bands at 37 k-points) on 16 vCPUs (Intel Xeon), summing to 2.4 min.", "Together these used 8.1 vCPU-hours."]}}